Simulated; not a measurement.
{"formula": "Bi3(TeO6)(BO3)", "space_group": "P6_3", "property": "point defect", "of": {"defect": "Co on Te's site"}, "method": {"name": "r²SCAN supercell at one k-point, searched from several starting structures in PBEsol, relaxed in VASP, given its energies by single points in our DFT code, corrected for its size, and set against HSE06's band edges", "program": "VASP 6.6.1 for the supercells' structures, with our DFT code for their energies, our DFT code for the band edges and the permittivity, and pydefect 0.10.1 for the correction", "known_error": "Twenty-nine levels of Ti to Cu, nearly all in tetrahedral semiconductors, were 0.2 eV from measured ones on average, but both in gaps of over 3.5 eV were 0.8 too high; formation energies were 0.5 eV off for Schottky and Frenkel pairs, nearly all in halides, and a like calculation of neutral oxygen vacancies was 0.8 eV off. All those tests but the oxygen vacancies' had VASP's energies for the supercells, and not our DFT code's. The cells weren't relaxed again in our DFT code, which would usually change the energies only slightly. A capture's relaxation and emission peak are more sensitive to that."}, "notes": ["Charges from +3 to −4 were calculated, in a supercell of 84 atoms whose images lie 10.6 Å apart. There, at one mean-value k-point, away from Γ, VASP relaxed 38 defect structures with PBEsol, and then, with r²SCAN, the best at each charge that the defect held. A relaxation stops, often at its first step in the second functional, once it is predicted to gain under 4 meV more in the first or 8 meV in the second, and that gain is counted. One that runs out of steps may have up to 50 meV left. The size correction (after Kumagai and Oba) uses a static permittivity of 18 to 44 by axis.", "The remaining notes are on the crystal's structure and ground state.", "With spin–orbit coupling a gap in r²SCAN is usually too narrow, so it needn't be nearer the real one than the gap without."], "values": {"host_band_gap_eV": 4.03, "stable_charges": [3, 2, 1, -1, -2, -3, -4], "further_charges_may_be_stable": true, "transition_levels": [{"charges": "+3/+2", "above_valence_band_eV": 0.23, "below_conduction_band_eV": 3.8}, {"charges": "+2/+1", "above_valence_band_eV": 0.55, "below_conduction_band_eV": 3.48}, {"charges": "+1/-1", "above_valence_band_eV": 0.85, "below_conduction_band_eV": 3.18}, {"charges": "-1/-2", "above_valence_band_eV": 1.32, "below_conduction_band_eV": 2.71}, {"charges": "-2/-3", "above_valence_band_eV": 2.06, "below_conduction_band_eV": 1.97}, {"charges": "-3/-4", "above_valence_band_eV": 3.27, "below_conduction_band_eV": 0.76}], "formation_energy_with_fermi_level_at_valence_band_top_eV": {"+3": 1.52, "+2": 1.75, "+1": 2.3, "0": 3.17, "-1": 4.0, "-2": 5.31, "-3": 7.37, "-4": 10.64}, "formation_energy_with_fermi_level_in_mid_gap_eV": 1.29, "growth_for_these_energies": {"favours_the_defect": "most", "chemical_potentials_from_elements_at_0_K_eV": {"Co": -1.72, "Te": -2.01}, "in_equilibrium_with": ["O₂ gas at 1000 K and 1 bar", "solid Bi₂O₃ from the Materials Project", "solid Co₃O₄ from the Materials Project", "solid Bi₄O₃(BO₃)₂ from the Materials Project"]}, "unpaired_electrons": {"+3": 4, "+2": null, "+1": 2, "-1": 2, "-2": 1, "-3": 0, "-4": 3}, "capture_of_a_carrier": {"charge_before": -3, "captures": "hole", "zero_phonon_line_eV": 2.06, "relaxation_energy_eV": 0.6, "mean_phonon_energy_meV": 55, "huang_rhys_factor": null, "classical_barrier_to_nonradiative_capture_eV": null, "emission_peak_if_radiative_eV": 1.46, "emission_width_at_300_K_eV": 0.48}}, "structure": {"cell": {"a": 8.798, "c": 5.87}, "sites": [["Bi", "6c", 0.0491, 0.3466, 0], ["B", "2a", 0, 0, 0.1851], ["Te", "2b", "1/3", "2/3", 0.5275], ["O", "6c", 0.079, 0.1799, 0.6798], ["O", "6c", 0.1249, 0.5842, 0.7161], ["O", "6c", 0.2141, 0.7538, 0.3395]], "relaxed_in": "r²SCAN", "starting_structure": "a measured one from the Crystallography Open Database"}, "ground_state": {"method": "r²SCAN", "program": "our DFT code", "energy_above_hull_meV_per_atom": 0, "magnetic_order": "none"}, "notes_on_the_results": {"notes": ["Aligned by the mean electrostatic potential, HSE06's valence-band top lies 0.51 eV below r²SCAN's, and its conduction-band bottom 0.21 eV above r²SCAN's, whose gap is 3.31 eV with the supercell's settings. These values leave out spin–orbit coupling, which narrows the ground state's gap by 0.45 eV. Unless it is said below, a deep level stays put while those edges move, so its depth changes by that edge's shift.", "The formation energies and levels are from single points in our DFT code with r²SCAN, at the same k-point, on the structures that VASP relaxed: the perfect cell's and the defect's at charges of +3, +2, +1, 0, −1, −2, −3 and −4. The elements' energies are our DFT code's too, as the chemical potentials are. The structures, the spins, the orbitals that decide which states count and the relaxation that follows a capture are VASP's. So are r²SCAN's own gap and band edges above, and the energy by which the perfect crystal traps a carrier, which therefore compares only roughly with the energies here.", "The level (+1/−1) takes more than one electron at once, but there the charge 0 lies 0.02 eV higher, so near that a negative U isn't shown.", "At a charge of −3, it has 6 O at 1.93 to 1.96 Å, where Te had 6 O at 1.94 Å. At a charge of −2, with one unpaired electron and 76% of the atoms' spin on one Co, it has 6 O at 1.82 to 1.95 Å, where Te had 6 O at 1.94 Å. At a charge of −4, with three unpaired electrons and 90% of the atoms' spin on one Co, it has 6 O at 2.05 to 2.14 Å, where Te had 6 O at 1.94 Å. At a charge of −1, with two unpaired electrons and 69% of the atoms' spin on one Co, it has 6 O at 1.78 to 1.97 Å, where Te had 6 O at 1.94 Å. At a charge of +1, with two unpaired electrons and 67% of the atoms' spin on one Co, it has 6 O at 1.76 to 1.93 Å, where Te had 6 O at 1.94 Å, and lies 0.3 Å off the site, and one O atom has moved 1.0 Å off its site, and two O have formed a bond of 1.43 Å.", "At a charge of −3 the defect can capture a hole from the valence-band top, which frees 2.06 eV. The atoms then move, by 2.3 amu^½ Å in mass-weighted distance, and give 0.60 eV to phonons, so the emission peaks at 1.46 eV. Of that relaxation, 0.30 eV is the correction for the cell's size, mostly for the ions' polarisation beyond it. The motion and its forces are only those within the cell. By the forces that set off that motion, the phonons' mean energy is 55 meV. That makes the band 0.43 eV wide at half its height in the cold, and 0.48 eV at 300 K. The classical barrier to capture and the Huang–Rhys factor are too sensitive to the small forces that were left on the initial structure to be given. Any error in HSE06's gap passes into these energies. Stiff modes rule the phonons' mean energy, so a Huang–Rhys factor made from it would be a lower bound. This isn't the light of a transition within Co's own d or f shells, which wasn't calculated. The hole is taken from its band's edge, though by this method it first traps itself in this crystal, by 0.33 eV, which would lower the zero-phonon line by as much. In our tests in GaN, this method's emission peaks were 0.15 to 0.9 eV too low.", "At a charge of −4 at least one starting structure didn't settle, or rearranged the whole cell, and is left out. Where Co has a partly filled d or f shell, its levels are less sure, since r²SCAN misplaces such a shell. The spin isn't settled, since with five unpaired electrons the charge of +2 lies only about 0.06 eV higher than with three. That near the valence-band top, and at so high a charge, (+3/+2) may not lie in the gap at all, given the error of the correction for the cell's size.", "O₂ is taken as no richer than at 1000 K and 1 bar, and all else is at 0 K. With the Fermi level less than 1.57 eV below the conduction-band bottom its energy is below zero, so it would form until it had pushed the Fermi level back.", "The size correction reaches 1.6 eV, so the energy at a charge of −4 is less sure. The level (+3/+2) lies inside r²SCAN's own valence band, and would leave the gap if it moved with that edge to HSE06's. By this method, the last hole at a charge of +3 is bound hardly more deeply, if at all, than one that traps itself in the perfect crystal, which gains 0.33 eV with its self-interaction avoided. So it may belong or pass to the host, and that charge may not be stable. By this method, the last electron at a charge of −4 is bound hardly more deeply, if at all, than one that traps itself in the perfect crystal, which gains 0.74 eV with its self-interaction avoided. So it may belong or pass to the host, and that charge may not be stable. Its structure at a charge of +3 and +2 isn't described here, and may differ by bonds that are broken or made. Only the nearest neighbours are listed, so longer bonds may be left out. In such a compound of Bi, HSE06's gap may be too wide as well as too narrow, and the levels' depths err with it. The edges' error also passes into the formation energies of charged states, and of those with a shallow or localised carrier.", "The remaining notes are on the crystal's structure and ground state.", "Without spin–orbit coupling, a wide gap in r²SCAN of an oxide of Bi is typically within about 10% of the measured edge of absorption."]}, "run_times": {"this_property": ["Our DFT code, HSE06 single point with band energies (28 atoms, 36 k-points, bands at 4 k-points): 3.6 min on 16 vCPUs (AMD EPYC).", "Our DFT code, r²SCAN single point with band energies (28 atoms, 80 k-points, bands at 4 k-points): 34 s on 4 vCPUs (AMD EPYC).", "Our DFT code, r²SCAN DFPT Γ-point phonons, permittivity and Born charges with their ground state (28 atoms, 36 k-points, further k-points of its own for the field's response): 1.8 min on 16 vCPUs (AMD EPYC).", "pydefect, finite-size charge corrections, 47 runs: 2 to 6 s each on 4 vCPUs, summing to 2.0 min.", "Our DFT code, r²SCAN single point, 9 runs (84 atoms, 1 k-point): from 42 s to 3.4 min (both of those: spin-polarised, charged cell) on 4 vCPUs, summing to 11 min.", "Its runs, timed or not, include those on the perfect crystal, and any on an element, but not those behind its hull of competing phases."]}}